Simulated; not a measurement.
{"formula": "RbOH", "space_group": "P2_1/m", "property": "orbital make-up of the electronic states", "method": {"name": "r²SCAN, with Löwdin's projections of the states", "program": "our DFT code", "known_error": "In our tests on 61 crystals, our DFT code and VASP agreed within 0.05 eV on a centre and 1 point on a share nine times in ten, but another choice of orbitals often changes a share by 10 to 60% of itself, and typically moves a centre by 0.1 eV, or by 0.3 for an early metal's d and 0.7 for a metal's p."}, "notes": ["Our DFT code projects the states on free atoms' orbitals, made orthogonal by Löwdin's method, and our own script averages over energy, so counts and shares are approximate.", "A shell's centre is the mean energy of the middle 80% of its filled states, over all its element's atoms, and its marks are the means around their 10% and 90% points. Its count includes its share of the bonds, so a formally empty shell has one too.", "What a shell has below the lowest energy that is counted, as in the 2s bands of N, O and F, is left out, so its count can be short.", "Energies are from the valence-band top, and states are counted down to −12 eV, or −17 for Rb 4p. A shell may have gaps between its marks, so its centre is a mean and needn't be a level. Weight in a distant band can pull a mark far out, and the centre too.", "The shares of the highest filled and the lowest empty state are means over any states that are degenerate with them. Those within 0.3 eV can differ, since a flatter band nearby can outweigh that state.", "These states are calculated without spin–orbit coupling, which would split Rb 4p.", "The remaining notes are on the crystal's structure and ground state.", "A real form can lie above another if it is made at high pressure or temperature. DFT can also misrank two forms, as r²SCAN puts rutile above anatase, and hcp Co above bcc.", "The gap in r²SCAN is typically 20 to 30% too narrow, by our tests."], "caution": "Some of these results are doubtful; see the notes after them.", "structure": {"cell": {"a": 4.157, "b": 4.181, "c": 5.968, "beta": 103.64}, "sites": [["Rb", "2e", 0.1746, 0.25, 0.2877], ["O", "2e", 0.323, 0.25, 0.7678], ["H", "2e", 0.4761, 0.25, 0.9165]], "relaxed_in": "r²SCAN", "starting_structure": "a calculated one from the Materials Project"}, "values": {"filled_shells": {"Rb 4p": {"electrons_per_atom": 6.0, "centre_eV": -9.33, "lower_mark_eV": -9.7, "upper_mark_eV": -9.1}, "O 2p": {"electrons_per_atom": 5.2, "centre_eV": -1.3, "lower_mark_eV": -4.3, "upper_mark_eV": -0.2}, "H 1s": {"electrons_per_atom": 0.3, "centre_eV": -4.19, "lower_mark_eV": -5.1, "upper_mark_eV": -3.9}}, "shares_within_0.3_eV_of_the_valence_band_top_percent": {"O 2p": 96, "the rest": 4}, "shares_within_0.3_eV_of_the_conduction_band_bottom_percent": {"H 1s": 5, "O 2p": 4, "the rest": 91}, "shares_of_the_highest_filled_state_percent": {"O 2p": 97, "the rest": 3}, "shares_of_the_lowest_empty_state_percent": {"H 1s": 5, "O 2p": 2, "the rest": 93}}, "ground_state": {"method": "r²SCAN", "program": "our DFT code", "energy_above_hull_meV_per_atom": 16, "magnetic_order": "none"}, "notes_on_the_results": {"notes": ["The highest energy at which Rb 4p holds most of the states is −9.02 eV, and the next band begins 4.40 eV above that.", "The rest of the states lies in shells that aren't named, such as most elements' outer s, or in no orbital, as between the atoms. At the conduction-band bottom it is so large that the named shells are a poor description. Most metals' empty p shells aren't projected on, so their neighbours' counts and shares take in part of that weight.", "The remaining notes are on the crystal's structure and ground state.", "The crystal lies 16 meV per atom above another structure of this formula, one from the Materials Project in space group Cmc2_1."]}, "run_times": {"this_property": ["Our DFT code, r²SCAN single point with density of states (6 atoms, 180 k-points, 1,820-point k-mesh for the density of states): 20 s on 16 vCPUs (Intel Xeon)."]}}